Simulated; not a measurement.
{"formula": "Cu3Zn2Al2", "space_group": "R-3m", "property": "electric field gradients and quadrupole couplings", "method": {"name": "r²SCAN", "program": "dft", "known_error": "In our tests on 74 crystals, 83 quadrupole couplings of various elements lay typically 10% from the measured ones, and within 25% four times in five, though small ones can be far off."}, "notes": ["The gradients are for atoms at rest. Vzz is the tensor's principal value of largest size. A coupling is the size of eQVzz/h, for the isotope's tabulated quadrupole moment Q (Stone, IAEA, INDC(NDS)-0833, 2021). A site's number counts its element's sites in the structure's order."], "caution": "Some of these results are doubtful; see the notes after them.", "values": {"sites": {"Cu1": {"Vzz_1e21_V_per_m2": 1.52, "asymmetry": 0.0, "Vzz_axis": "along c (towards a neighbouring Al)", "isotope": "63Cu", "quadrupole_coupling_size_MHz": 8.06, "highest_NQR_line_MHz": 4.03}, "Cu2": {"Vzz_1e21_V_per_m2": 0.24, "asymmetry": 0.0, "Vzz_axis": "along c (along its bonds to Al and Zn)", "isotope": "63Cu", "quadrupole_coupling_size_MHz": 1.26, "highest_NQR_line_MHz": 0.632}, "Zn": {"Vzz_1e21_V_per_m2": 3.03, "asymmetry": 0.0, "isotope": "67Zn", "quadrupole_coupling_size_MHz": 8.95, "highest_NQR_line_MHz": 2.68}, "Al": {"Vzz_1e21_V_per_m2": -1.39, "asymmetry": 0.0, "isotope": "27Al", "quadrupole_coupling_size_MHz": 4.92, "highest_NQR_line_MHz": 1.48}}}, "structure": {"cell": {"a": 4.104, "c": 19.898}, "sites": [["Cu", "3a", 0, 0, 0], ["Cu", "6c", 0, 0, 0.2508], ["Zn", "6c", 0, 0, 0.3796], ["Al", "6c", 0, 0, 0.1275]], "relaxed_in": "r²SCAN", "starting_structure": "a calculated one from the Alexandria database"}, "ground_state": {"method": "r²SCAN", "program": "dft", "energy_above_hull_meV_per_atom": 34, "magnetic_order": "none"}, "notes_on_the_results": {"notes": ["At Cu2, a coarser mesh of k-points changes the gradient by 23%.", "By Löwdin's projections, Cu1's d orbitals hold 9.78 electrons, and dxy + dx²−y² − (dxz + dyz)/2 − dz² is +0.04, with z along the axis of Vzz; Cu2's d orbitals hold 9.75 electrons, and dxy + dx²−y² − (dxz + dyz)/2 − dz² is 0.00, with z along the axis of Vzz. These counts move charge from anions to cations, so they compare only between sites with like neighbours, and to about 0.03 electron. A positive imbalance makes Vzz more positive, but uneven p orbitals, which aren't counted, often outweigh it.", "At Zn and Al, a coarser mesh of k-points may change the gradient by up to a quarter, or by 0.04 × 10²¹ V/m² where it is small.", "The remaining notes are on the crystal's structure and ground state.", "The crystal's relaxation began in space group C2/m with 7 atoms in the primitive cell, and ended within 0.03 Å of the higher symmetry of space group R-3m."]}, "run_times": {"this_property": ["r²SCAN single point with electric field gradients, 2 runs (7 atoms): 16 s (2,048 k-points) and 30 s (4,000 k-points) on 16 vCPUs (AMD EPYC).", "r²SCAN single point (7 atoms, 864 k-points): 37 s on 4 vCPUs (AMD EPYC).", "Together these used 15 vCPU-minutes."]}}